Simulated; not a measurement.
{"film": "Ru", "face": "Ru(0001)", "precursor": "Ru(cod)(CO)3", "co_reactants": ["O2", "NH3"], "abbreviations": {"cod": "1,5-cyclooctadiene, C8H12"}, "about": "A calculated cycle of thermal atomic layer deposition (ALD), in growth on one face of the film itself, so it says nothing of nucleation on another material. Its values are calculated, and use a measurement only where they say so. The precursor and the process may never have been tried, and volatility wasn't calculated. * marks an adsorbed species, (g) a gas and (s) a solid. Formulas show which atoms are joined, and no multiple bonds.", "caveat": "In rev-vdW-DF2's tests of this slab with Cl, CO and an adatom, a finer k-mesh than the energies' moved an energy of adsorption by up to 0.01 eV (0.5%), a wider cell (where the site was the same) by 0.01 eV (0.6%), and more held layers by 0.07 eV (3.3%), where the percentages are of those energies' mean size.", "series": ["Thermal ALD on Ru(0001) with O2 and then NH3, in which the metal's precursor changes", "Thermal ALD on Ru(0001) from Ru(cod)(CO)3, in which the co-reactant changes", "Thermal ALD from Ru(cod)(CO)3 and O2 and then NH3, in which the film or its face changes"], "conditions": "Ru(cod)(CO)3 at 10 Pa for 2 s, then O2 at 100 Pa for 10 s, then NH3 at 100 Pa for 10 s, each followed by 5 s in vacuum.", "method": {"slab": "The slab was cut from the crystal at rev-vdW-DF2's lattice (a = 2.711, c = 4.276 Å), and is 6.4 Å thick, with its lowest 50% of atoms held.", "dft": "Plane-wave PAW DFT in our DFT code. Each adsorbed fragment and each step was calculated alone on a slab about 11 to 14 Å wide. Learned potentials proposed poses and paths, and rev-vdW-DF2 gave the structures and the adsorbates' harmonic vibrations. r²SCAN+rVV10, optB88-vdW and RPBE are single points on those. optB88-vdW is close kin to rev-vdW-DF2, so their agreement shows little. RPBE has no dispersion, and can leave a molecule unbound on those structures, which acts as a false barrier to its landing, so its kinetics means little for bulky precursors.", "network": "The steps were listed by rule: the loss of each ligand, the scissions of small fragments, chosen transfers of H and of ligands, and the ways to volatile products. A step outside that list may be faster. A metal complex or silane that any of our cycles doses is taken only in the pose in which it lands, even where a step makes it on the face. Some have a form that is lower by 0.2 to about 2 eV, so such a step can be far too slow. A larger ligand breaks down only by the one or two routes that a rough search with the learned potential PET-MAD found easiest, and takes H in one order. That choice matters: for one Ru precursor, adding other cycles' carbon fragments cut the growth 7 to 600 times, and the precursor's own deposition thousands of times.", "rates": "Harmonic transition-state theory, on the adsorbates' own modes less a saddle's lowest, with those under 50 cm⁻¹ raised to that, and ideal gases with their full entropy. There's no tunnelling, and equivalent paths count once. Diffusion and a molecule's landing in its adsorbed state are assumed to have no barrier. An atom joins or leaves a solid, with no barrier, as a bare adatom. On a flat face a lone one usually lies well above the solid, so the last ligand may leave more easily at a real step or island. A metal atom can also do so with one of the face's O, as at a kink, and in a further run with one halogen. Either can give etching, which may or may not be real. Where DFT's layers of a compound film's own elements, or of Al or Zn, gather into islands, atoms also pass straight between those and the solids, which can speed etching as well as growth, though a step's values are a lone adatom's. Other atoms first have to leave theirs.", "simulation": "Our own mean-field rate equations, with 15 sites a nm² and nothing fitted to measurements, ran from the clean face for up to 100 cycles. Residues can go on building up for thousands, so even a growth that isn't marked as still changing may later fall, or stop. By-products never return, one with a metal, Si or B but no C or H leaves no faster than its vapour pressure in that functional allows (where it isn't also a reactant, and the calculated solids and 100 Pa of O2 can make it up; RPBE's is often many powers of ten above the others', and can give false etching), and the face keeps its structure. In a cycle, residues stay on top and block the face, and a solid that their chemical potentials favour is only noted. The precursor was also run by itself, on the steps that all its cycles on this face share, and once more with its metal's carbides, nitrides, oxides and phosphides free to grow and one atomic layer of the film within reach. Any carbon of its own can also become graphite, with no barrier, in a third such run, and in no other. In those three its own O, and its N except on a nitride, are crowded as its other fragments are. No other solid has a surface of its own, so the model can miss the growth of an oxide that ends a real window. The cycles ended sooner only where they repeated exactly, or were very slow to integrate. Any others are marked as still changing if their deposit varied by over 5% plus 0.005 atoms a nm² in the last 30, unless they swing. A swing's mean can depend on the time steps. Bare foreign adatoms that are under 1e-20 a site name no solid, unless the face also holds islands of them, or bare carbon chains.", "crowding": "A fragment's binding weakens as in DFT's layers of it, or of one with the same two or more atoms other than H, and steeply beyond the densest, which a small cell can make too sharp for a large ligand. Any other, and NH3, is raised by the layer's spreading pressure times its van der Waals footprint, and if it's volatile by at most its binding. Any attraction in DFT's layers is left out, unless single atoms gather into islands. A gas with a calculated vapour pressure counts as volatile above 1e-4 Pa, a sharp switch that can itself start or stop the growth. Only this cycle's own layers lend their curves, so another cycle on this face may crowd the same fragment differently. A molecule that may lie on top of the layer takes almost no room, so one that evaporates slowly can pile up past a layer. A metal complex's saddle is raised as its reactants are, and any other by the mean of its two sides. There are no hydrogen bonds between unlike species, so NH3 and H2O are hindered too much. In 5678 of our rev-vdW-DF2 calculations of a fragment or a saddle in a layer of another, made after this rule was chosen, the mean rise was 0.52 eV, and 0.80 eV by this rule, whose mean error was 0.50 eV (77% of the rises' mean size). 40% of those layers were of O, CO, Cl or F, and 75% on pure metals. A full layer can jam, since a step's products need their whole size in it, which can give a false lack of growth. Growth can be very sensitive to those sizes: making one residue 7% smaller cut one cycle's a hundredfold, and giving fragments that differ only in H their own sizes, in place of one, moved some onsets by over 200 K, in several functionals alike. The model also assumes that H crowds only H, that bare metal atoms crowd only each other, that a co-reactant's own O, N, halogen, Si, B, Al or Zn species crowd only each other (but for O beside a halide or oxide precursor), and that all the rest crowd each other. In DFT's layers those groups do crowd each other. The assumption stands in for a real layer's defects and for reactions on top of it, so the groups' amounts can add up to more than a real face holds. One further run has a single group. Where a layer was calculated in two cells, and its lone fragment binds more strongly in the wider one than in the narrower, that gain is left out, as is any smaller repulsion."}, "checks_against_measurements": ["This model missed our pass mark against published processes (70% of each outcome right, and temperatures within 50 K, better than guessing their median and 75% in order). So did an earlier version, whose cases guided its changes. It ran at its own doses, on flat faces, and is fitted to no case, but wasn't built blind to any. Growth counted, self-limited or not, at any temperature that the paper tried, unless one foreign solid stayed favoured. The figures are rev-vdW-DF2's. Its new cases are too few for a pass. Of 6 processes that grew the metal, it grew it in 3, but all of those are just old cases with one more dose. In 6 that grew an oxide or a nitride, it grew no metal, but nothing else either. For 7 precursors, its temperatures of decomposition were a mean 219 K from the published ones (42% of the absolute temperature; +162 K with its sign), or 120 K (23%; +40 K) if their carbon can become graphite, against 85 K for guessing their median. Many of the published ones are only upper bounds, and one is disputed. On the old cases, which are no test of the changes, it grew the metal in 19 of the 24 that did (RPBE in 4, and rev-vdW-DF2 in 2 if every adsorbate crowds every other), and wrongly in 3 of the 11 that didn't. It was off by 78 K (16%; +58 K) in 18 lowest reported temperatures of growth, against 47 K for guessing, and by 267 K (50%; +255 K) in 8 of decomposition, or 126 K (24%; +37 K) with graphite, against 86 K. Temperatures outside 50 to 650 °C count as those ends, and without graphite 9 of the 15 precursors didn't decompose below 650 °C. Most of the processes that grew the metal burn the ligands of Ru, Rh or Ir, and none confirms the model's growth from a chloride, or of a silicide or an aluminide.", "Against the tabulated enthalpies of 26 whole reactions of 12 precursors (halides, carbonyls and RuO₄), for each molecule of precursor, the mean absolute error was 1.57 eV (47% of the mean size) in rev-vdW-DF2, 1.59 (47%) in r²SCAN+rVV10, 1.94 (57%) in optB88-vdW and 1.76 (52%) in RPBE. Every one was too far uphill in every method, so the methods' spread doesn't show this error. VASP repeated three of them in all but RPBE, and was a further 0.05 to 0.36 eV uphill (2% to 13% of the error). In rev-vdW-DF2, 93 differences between them of over 0.3 eV (5.1 on average) were 15% off, and 95% had the right sign. So rev-vdW-DF2 missed our pass mark (0.5 eV and 15%). For 3 that burn two precursors' ligands, the mean absolute error was 5.53 eV (8.9% of the mean size) in rev-vdW-DF2, 4.46 (7.1%) in r²SCAN+rVV10, 5.67 (9.1%) in optB88-vdW and 4.88 (7.8%) in RPBE. So rev-vdW-DF2 missed our pass mark (the same).", "Against 15 barriers of small molecules on Ru, Rh, Ir and NiAl, derived from measurements (three are those of functionals that match molecular beams, one of them RPBE), the mean absolute error was 0.41 eV (46% of the mean size) in rev-vdW-DF2, 0.50 (55%) in r²SCAN+rVV10, 0.35 (39%) in optB88-vdW and 0.16 (18%) in RPBE. On average rev-vdW-DF2 put the 7 from the gas 0.56 eV (77%) too low, the 5 splittings on the surface 0.29 eV (31%) too low and the 3 recombinations 0.28 eV (22%) too high. In rev-vdW-DF2, 29 differences between them of over 0.2 eV (0.87 on average) were 58% off, and 86% had the right sign. So rev-vdW-DF2 missed our pass mark (0.2 eV and 25%, with differences under 50% off and 85% right in sign). RPBE met it. Trends between faces are barely tested. No measured case had a halogen, a precursor or a large ligand, or was on Mo or a silicide.", "Against 9 binding energies of H, O and small molecules on Ru, Rh and Ir, derived from measurements, the mean absolute error was 0.33 eV (29% of the mean size) in rev-vdW-DF2, 0.49 (43%) in r²SCAN+rVV10, 0.33 (29%) in optB88-vdW and 0.29 (25%) in RPBE. In rev-vdW-DF2, all of them were too strong. RPBE's error is mostly that of NH₃ and two alkanes, which it binds too weakly or not at all. In rev-vdW-DF2, 7 differences between them of over 0.2 eV (0.61 on average) were 25% off, and 100% had the right sign. So rev-vdW-DF2 missed our pass mark (0.2 eV and 25%, with differences under 50% off and 85% right in sign). Trends between faces are barely tested. No measured case had a halogen, a precursor or a large ligand, or was on Mo or a compound."], "this_network": {"fragments": 114, "steps": {"with a saddle": 193, "with no saddle on their lowest proposed path": 3, "with an estimated top": 5}, "layers": 17}, "how_steps_are_given": "Each functional's list is the reaction energy and the barrier (electronic, in eV), and log10 of the rate constant per second at 200, 300 and 400 °C. All are for the bare face, and count from reactants that lie apart, so crowding changes them. A rate is the constant times each reactant's coverage, and a landing's is for one site at its dose's pressure. The bonds and the prefactor are rev-vdW-DF2's, and the prefactor goes with the electronic barrier at 300 °C. The lists of fastest steps rank only scissions, chosen transfers and desorption, and not additions or most other reverse steps, which may be faster.", "cycle": {"simulation": "rev-vdW-DF2's at 400 °C", "outcome": "self-limited growth", "its last cycle's balance for each Ru atom, to two figures, without traces but with side reactions, which an endless supply of gas can make huge": "Ru(cod)(CO)3(g) + 8.7 O2(g) → Ru(s) + 9.3 CO2(g) + 1.4 CO(g) + 5.5 H2(g) + 0.28 H2O(g)", "route": "One closed route along that cycle's net flows, for one unit of Ru. Others run beside it, so its net reaction needn't be the balance. On balance this route takes up no NH3.", "net": {"reaction": "Ru(cod)(CO)3(g) + 19/2 O2(g) → Ru(s) + 11 CO2(g) + 6 H2(g)", "electronic energy, and free energy at 200, 300 and 400 °C with each gas at 1 bar, in eV": {"rev-vdW-DF2": [-38.14, -42.58, -43.32, -44.08], "r²SCAN+rVV10": [-37.28, -41.72, -42.46, -43.22], "optB88-vdW": [-38.26, -42.69, -43.44, -44.2], "RPBE": [-38.09, -42.53, -43.27, -44.03]}, "agreement": "The functionals agree on the sign at 300 °C, where they differ by up to 0.98 eV, or 2% of its mean size.", "by_other_methods": {"about": "Enthalpy at 298 K, partly from measurement. The gases and the solid's free atoms are in each method, in Gaussians, with rev-vdW-DF2's vibrations. The atoms condense by their elements' measured enthalpies of sublimation (CRC Handbook, 2000), and a compound forms from its elements in rev-vdW-DF2. It has no spin–orbit coupling, whose lowering of a heavy atom would put deposition further downhill. No rate or simulation uses it. Against the tabulated enthalpies of 12 reductions of gaseous halides and oxides by H₂, the mean absolute error was 0.46 eV (20% of the mean size) in ωB97M-V, 0.55 (23%) in ωB97M(2) and 0.35 (15%) in CCSD(T). So ωB97M-V missed our pass mark (0.5 eV and 15%). On the 26 reactions by which the slabs' methods were checked, the mean absolute error was 0.72 eV (21% of the mean size) in ωB97M-V, 0.85 (25%) in ωB97M(2) and 0.32 (9.4%) in CCSD(T). On the 3 that burn ligands, the mean absolute error was 1.68 eV (2.7% of the mean size) in ωB97M-V, 1.68 (2.7%) in ωB97M(2) and 0.32 (2.1%) in CCSD(T) (on the 1 that gave a value). No scored case had Rh or Ir.", "enthalpy_at_25_°C_eV": {"CCSD(T)": -40.49, "ωB97M-V": -40.35, "ωB97M(2)": -39.8}}}, "doses": [{"dose": "Ru(cod)(CO)3", "sum": "Ru(cod)(CO)3(g) + 3 O* → Ru(s) + 2 CCHCHC* + 3 CO2(g) + 4 H2(g)", "steps": [{"step": "Ru(cod)(CO)3(g) → Ru(cod)(CO)3*", "rev-vdW-DF2": [-4.11, 0.0, 3.7, 3.6, 3.6], "r²SCAN+rVV10": [-4.78, 0.0, 3.7, 3.6, 3.6], "optB88-vdW": [-3.94, 0.0, 3.7, 3.6, 3.6], "RPBE": [-1.34, 0.0, 3.7, 3.6, 3.6]}, {"step": "Ru(cod)(CO)3* → Ru(cod)(CO)2* + CO*", "rev-vdW-DF2": [-0.42, 0.06, 12.4, 12.5, 12.7], "r²SCAN+rVV10": [-0.41, 0.07, 12.2, 12.4, 12.6], "optB88-vdW": [-0.45, 0.0, 13.0, 13.1, 13.1], "RPBE": [-0.8, 0.0, 13.0, 13.1, 13.1], "bonds_at_the_saddle": "Ru–O 2.50 Å", "log10_prefactor": 13.1}, {"step": "Ru(cod)(CO)2* → Ru(cod)(CO)* + CO*", "rev-vdW-DF2": [-0.04, 0.49, 9.0, 9.9, 10.6], "r²SCAN+rVV10": [-0.02, 0.54, 8.5, 9.5, 10.2], "optB88-vdW": [-0.12, 0.34, 10.6, 11.2, 11.7], "RPBE": [-0.46, 0.23, 11.7, 12.2, 12.5], "bonds_at_the_saddle": "Ru–C 2.83 Å", "log10_prefactor": 14.2}, {"step": "Ru(cod)(CO)* → Ru(cod)* + CO*", "rev-vdW-DF2": [0.17, 0.29, 10.3, 10.7, 11.0], "r²SCAN+rVV10": [0.11, 0.22, 11.1, 11.4, 11.6], "optB88-vdW": [0.15, 0.31, 10.2, 10.6, 10.9], "RPBE": [0.15, 0.53, 7.8, 8.7, 9.3], "bonds_at_the_saddle": "Ru–O 2.52 Å", "log10_prefactor": 13.3}, {"step": "Ru(cod)* → Ru(cyclo[CCH2CH2CHCHCH2CH2CH])* + H*", "rev-vdW-DF2": [-0.49, 0.21, 11.7, 11.9, 12.0], "r²SCAN+rVV10": [-0.56, 0.21, 11.7, 11.9, 12.0], "optB88-vdW": [-0.36, 0.32, 10.6, 11.0, 11.2], "RPBE": [-0.09, 0.35, 10.3, 10.7, 11.0], "bonds_at_the_saddle": "C–H 1.53 Å", "log10_prefactor": 13.7}, {"step": "Ru(cyclo[CCH2CH2CHCHCH2CH2CH])* → Ru* + cyclo[CCH2CH2CHCHCH2CH2CH]*", "note": "Its top isn't a converged saddle, but is held where a learned potential's was.", "rev-vdW-DF2": [-0.08, 1.02, 2.7, 4.5, 5.8], "r²SCAN+rVV10": [-0.18, 1.01, 2.8, 4.5, 5.8], "optB88-vdW": [0.08, 1.02, 2.7, 4.5, 5.8], "RPBE": [0.38, 1.38, -1.1, 1.3, 3.1], "log10_prefactor": 13.4}, {"step": "cyclo[CCH2CH2CHCHCH2CH2CH]* → cyclo[CCCH2CH2CHCHCH2CH2]* + H*", "rev-vdW-DF2": [-0.56, 0.07, 13.0, 13.1, 13.1], "r²SCAN+rVV10": [-0.59, 0.08, 13.0, 13.1, 13.1], "optB88-vdW": [-0.55, 0.08, 13.0, 13.1, 13.1], "RPBE": [-0.55, 0.06, 13.0, 13.1, 13.1], "bonds_at_the_saddle": "C–H 1.49 Å", "log10_prefactor": 13.7}, {"step": "cyclo[CCCH2CH2CHCHCH2CH2]* → cyclo[CCCH2CH2CHCHCH2CH]* + H*", "rev-vdW-DF2": [-0.34, 0.29, 11.2, 11.5, 11.8], "r²SCAN+rVV10": [-0.36, 0.3, 11.1, 11.4, 11.7], "optB88-vdW": [-0.2, 0.44, 9.6, 10.2, 10.7], "RPBE": [-0.14, 0.49, 9.1, 9.8, 10.3], "bonds_at_the_saddle": "C–H 1.57 Å", "log10_prefactor": 14.1}, {"step": "cyclo[CCCH2CH2CHCHCH2CH]* → cyclo[CCCH2CH2CCHCH2CH]* + H*", "rev-vdW-DF2": [-0.15, 0.31, 11.0, 11.4, 11.7], "r²SCAN+rVV10": [-0.15, 0.32, 10.8, 11.3, 11.6], "optB88-vdW": [-0.11, 0.34, 10.6, 11.1, 11.4], "RPBE": [-0.08, 0.37, 10.3, 10.9, 11.2], "bonds_at_the_saddle": "C–H 1.64 Å", "log10_prefactor": 14.1}, {"step": "cyclo[CCCH2CH2CCHCH2CH]* → cyclo[CCCH2CH2CCCH2CH]* + H*", "rev-vdW-DF2": [-0.38, 0.26, 11.3, 11.7, 11.9], "r²SCAN+rVV10": [-0.47, 0.22, 11.8, 12.1, 12.3], "optB88-vdW": [-0.32, 0.32, 10.7, 11.2, 11.5], "RPBE": [-0.32, 0.32, 10.8, 11.2, 11.5], "bonds_at_the_saddle": "C–H 1.50 Å", "log10_prefactor": 14.0}, {"step": "cyclo[CCCH2CH2CCCH2CH]* → CCH2CH2CCCH2CHC*", "rev-vdW-DF2": [-0.95, 0.44, 8.4, 9.2, 9.7], "r²SCAN+rVV10": [-1.05, 0.43, 8.5, 9.3, 9.8], "optB88-vdW": [-0.97, 0.46, 8.2, 9.0, 9.6], "RPBE": [-1.09, 0.41, 8.7, 9.4, 9.9], "bonds_at_the_saddle": "C–C 1.92 Å", "log10_prefactor": 13.0}, {"step": "CCH2CH2CCCH2CHC* → CCH2CH2CCCHCHC* + H*", "rev-vdW-DF2": [-0.16, 0.68, 7.8, 8.8, 9.5], "r²SCAN+rVV10": [-0.22, 0.69, 7.8, 8.8, 9.5], "optB88-vdW": [-0.06, 0.84, 6.2, 7.4, 8.4], "RPBE": [-0.02, 0.82, 6.4, 7.6, 8.5], "bonds_at_the_saddle": "C–H 1.55 Å", "log10_prefactor": 14.8}, {"step": "CCH2CH2CCCHCHC* → CCHCH2CCCHCHC* + H*", "rev-vdW-DF2": [-0.14, 0.5, 8.7, 9.5, 10.0], "r²SCAN+rVV10": [-0.2, 0.46, 9.1, 9.8, 10.3], "optB88-vdW": [-0.07, 0.58, 7.8, 8.8, 9.4], "RPBE": [0.02, 0.67, 6.9, 8.0, 8.7], "bonds_at_the_saddle": "C–H 1.56 Å", "log10_prefactor": 13.9}, {"step": "CCHCH2CCCHCHC* → CCH2CHC* + CCHCHC*", "rev-vdW-DF2": [-0.5, 0.86, 4.6, 6.2, 7.2], "r²SCAN+rVV10": [-0.59, 0.9, 4.2, 5.8, 6.9], "optB88-vdW": [-0.45, 0.92, 4.1, 5.7, 6.8], "RPBE": [-0.54, 0.88, 4.4, 6.0, 7.0], "bonds_at_the_saddle": "C–C 1.90 Å", "log10_prefactor": 13.7}, {"step": "CCH2CHC* → CCHCHC* + H*", "rev-vdW-DF2": [-0.41, 0.36, 10.3, 10.8, 11.1], "r²SCAN+rVV10": [-0.47, 0.34, 10.6, 11.0, 11.3], "optB88-vdW": [-0.33, 0.46, 9.3, 9.9, 10.4], "RPBE": [-0.29, 0.48, 9.1, 9.8, 10.3], "bonds_at_the_saddle": "C–H 1.50 Å", "log10_prefactor": 14.0}, {"step": "CO* + O* → CO2*", "times": "3", "rev-vdW-DF2": [1.39, 1.67, -4.9, -1.8, 0.4], "r²SCAN+rVV10": [1.45, 1.85, -6.7, -3.3, -0.9], "optB88-vdW": [1.46, 1.68, -5.0, -1.9, 0.3], "RPBE": [1.5, 1.68, -4.9, -1.8, 0.3], "bonds_at_the_saddle": "O–C 1.69 Å", "log10_prefactor": 12.9}, {"step": "CO2* → CO2(g)", "times": "3", "rev-vdW-DF2": [0.5, 0.5, 10.9, 11.8, 12.4], "r²SCAN+rVV10": [0.74, 0.74, 8.3, 9.7, 10.6], "optB88-vdW": [0.45, 0.45, 11.4, 12.2, 12.8], "RPBE": [-0.37, 0.0, 13.0, 13.1, 13.1], "log10_prefactor": 16.2}, {"step": "2 H* → H2*, with no saddle by assumption", "times": "4", "note": "Many starts of H2* fell apart as they relaxed on the learned potential PET-MAD, so the simulation lets it split and rejoin with no saddle, beside any path that has one. DFT didn't test that.", "reaction_energy_eV": {"rev-vdW-DF2": 0.71, "r²SCAN+rVV10": 0.77, "optB88-vdW": 0.67, "RPBE": 0.66}}, {"step": "H2* → H2(g)", "times": "4", "rev-vdW-DF2": [0.52, 0.52, 9.1, 9.9, 10.5], "r²SCAN+rVV10": [0.69, 0.69, 7.3, 8.5, 9.3], "optB88-vdW": [0.44, 0.44, 9.9, 10.6, 11.1], "RPBE": [0.28, 0.28, 11.6, 12.0, 12.3], "log10_prefactor": 14.5}, {"step": "Ru* → Ru(s)", "reaction_energy_eV": {"rev-vdW-DF2": -1.34, "r²SCAN+rVV10": -1.37, "optB88-vdW": -1.26, "RPBE": -1.24}}]}, {"dose": "O2", "sum": "2 CCHCHC* + 19/2 O2(g) → 8 CO2(g) + 2 H2(g) + 3 O*", "steps": [{"step": "CCHCHC* → CHCHC* + C*", "times": "2", "rev-vdW-DF2": [0.28, 1.3, -0.4, 1.9, 3.6], "r²SCAN+rVV10": [0.14, 1.3, -0.4, 2.0, 3.6], "optB88-vdW": [0.3, 1.33, -0.7, 1.7, 3.4], "RPBE": [0.34, 1.35, -1.0, 1.5, 3.2], "bonds_at_the_saddle": "C–C 2.00 Å", "log10_prefactor": 13.4}, {"step": "CHCHC* → CCHC* + H*", "times": "2", "rev-vdW-DF2": [0.09, 0.65, 7.6, 8.6, 9.3], "r²SCAN+rVV10": [0.06, 0.66, 7.5, 8.5, 9.2], "optB88-vdW": [0.17, 0.73, 6.7, 7.9, 8.7], "RPBE": [0.14, 0.7, 7.0, 8.1, 8.9], "bonds_at_the_saddle": "C–H 1.67 Å", "log10_prefactor": 14.3}, {"step": "CCHC* → CHC* + C*", "times": "2", "rev-vdW-DF2": [-0.33, 0.91, 4.3, 5.9, 7.1], "r²SCAN+rVV10": [-0.47, 0.86, 4.7, 6.3, 7.4], "optB88-vdW": [-0.3, 0.95, 3.9, 5.6, 6.8], "RPBE": [-0.27, 0.96, 3.7, 5.5, 6.7], "bonds_at_the_saddle": "C–C 1.90 Å", "log10_prefactor": 13.9}, {"step": "O2(g) → O2*", "times": "19/2", "rev-vdW-DF2": [-1.0, 0.0, 5.2, 5.1, 5.1], "r²SCAN+rVV10": [-0.82, 0.0, 5.2, 5.1, 5.1], "optB88-vdW": [-1.02, 0.0, 5.2, 5.1, 5.1], "RPBE": [-0.36, 0.0, 5.2, 5.0, 4.7]}, {"step": "CHC* → CH* + C*", "times": "2", "rev-vdW-DF2": [-0.3, 1.04, 2.1, 3.9, 5.3], "r²SCAN+rVV10": [-0.41, 1.07, 1.8, 3.7, 5.1], "optB88-vdW": [-0.32, 1.03, 2.2, 4.0, 5.4], "RPBE": [-0.26, 1.05, 2.0, 3.9, 5.2], "bonds_at_the_saddle": "C–C 2.12 Å", "log10_prefactor": 13.1}, {"step": "O2* → 2 O*, with no saddle by assumption", "times": "19/2", "note": "Many starts of O2* fell apart as they relaxed on the learned potential PET-MAD, so the simulation lets it split and rejoin with no saddle, beside any path that has one. DFT didn't test that.", "reaction_energy_eV": {"rev-vdW-DF2": -5.12, "r²SCAN+rVV10": -5.59, "optB88-vdW": -5.11, "RPBE": -4.73}}, {"step": "CH* → C* + H*", "times": "2", "rev-vdW-DF2": [0.05, 0.84, 5.2, 6.6, 7.6], "r²SCAN+rVV10": [-0.04, 0.82, 5.4, 6.8, 7.8], "optB88-vdW": [0.11, 0.9, 4.6, 6.1, 7.2], "RPBE": [0.12, 0.9, 4.7, 6.2, 7.2], "bonds_at_the_saddle": "C–H 1.62 Å", "log10_prefactor": 14.1}, {"step": "C* + O* → CO*", "times": "8", "rev-vdW-DF2": [0.25, 2.28, -10.4, -6.1, -3.2], "r²SCAN+rVV10": [0.44, 2.51, -12.7, -8.1, -4.8], "optB88-vdW": [0.18, 2.3, -10.6, -6.3, -3.3], "RPBE": [-0.21, 2.21, -9.6, -5.5, -2.6], "bonds_at_the_saddle": "C–O 1.77 Å", "log10_prefactor": 13.9}, {"step": "CO* + O* → CO2*", "times": "8", "values": "as above"}, {"step": "CO2* → CO2(g)", "times": "8", "values": "as above"}, {"step": "2 H* → H2*, with no saddle by assumption", "times": "2", "values": "as above"}, {"step": "H2* → H2(g)", "times": "2", "values": "as above"}]}]}, "competing_reactions": {"fastest_steps_of_each_reactant_and_ligand": {"Ru(cod)(CO)3*": [{"step": "Ru(cod)(CO)3* → Ru(cod)(CO)2* + CO*", "values": "as above"}, {"step": "Ru(cod)(CO)3* → Ru(cyclo[CCH2CH2CHCHCH2CH2CH])(CO)3* + H*", "rev-vdW-DF2": [-0.36, 0.36, 10.6, 11.0, 11.3], "r²SCAN+rVV10": [-0.44, 0.35, 10.8, 11.1, 11.4], "optB88-vdW": [-0.15, 0.51, 9.0, 9.7, 10.2], "RPBE": [0.13, 0.68, 7.2, 8.2, 8.9], "bonds_at_the_saddle": "C–H 1.52 Å", "log10_prefactor": 14.2}, {"step": "Ru(cod)(CO)3* + O* → Ru(cyclo[CCH2CH2CHCHCH2CH2CH])(CO)3* + OH*", "note": "Its top isn't a converged saddle, but is held where a learned potential's was.", "rev-vdW-DF2": [0.37, 1.99, -5.5, -2.0, 0.5], "r²SCAN+rVV10": [0.36, 2.07, -6.3, -2.7, -0.1], "optB88-vdW": [0.54, 2.03, -5.9, -2.3, 0.2], "RPBE": [0.8, 2.11, -6.8, -3.0, -0.4], "log10_prefactor": 15.5}, {"step": "Ru(cod)(CO)3* → Ru(cod)(CO)3(g)", "rev-vdW-DF2": [4.11, 4.11, -23.3, -15.6, -10.2], "r²SCAN+rVV10": [4.78, 4.78, -30.4, -21.5, -15.3], "optB88-vdW": [3.94, 3.94, -21.4, -14.1, -8.9], "RPBE": [1.34, 1.34, 6.3, 8.8, 10.5], "log10_prefactor": 20.6}], "O2*": [{"step": "O2* → 2 O*", "note": "Its lowest proposed path had no saddle. Any further barrier is the height of a pose on that path over the lowest one.", "rev-vdW-DF2": [-5.12, 0.0, 13.0, 13.1, 13.1], "r²SCAN+rVV10": [-5.59, 0.0, 13.0, 13.1, 13.1], "optB88-vdW": [-5.11, 0.0, 13.0, 13.1, 13.1], "RPBE": [-4.73, 0.0, 13.0, 13.1, 13.1], "log10_prefactor": 13.1}, {"step": "O2* → O2(g)", "rev-vdW-DF2": [1.0, 1.0, 5.8, 7.5, 8.7], "r²SCAN+rVV10": [0.82, 0.82, 7.7, 9.1, 10.1], "optB88-vdW": [1.02, 1.02, 5.5, 7.3, 8.5], "RPBE": [0.36, 0.36, 12.6, 13.1, 13.1], "log10_prefactor": 16.3}], "NH3*": [{"step": "NH3* → NH3(g)", "rev-vdW-DF2": [1.19, 1.19, 3.7, 5.6, 7.0], "r²SCAN+rVV10": [1.3, 1.3, 2.4, 4.6, 6.1], "optB88-vdW": [1.17, 1.17, 3.9, 5.8, 7.2], "RPBE": [0.64, 0.64, 9.5, 10.4, 11.1], "log10_prefactor": 16.1}, {"step": "NH3* + O* → NH2* + OH*", "rev-vdW-DF2": [0.55, 1.15, 1.0, 3.0, 4.4], "r²SCAN+rVV10": [0.57, 1.22, 0.3, 2.4, 3.9], "optB88-vdW": [0.58, 1.14, 1.1, 3.1, 4.5], "RPBE": [0.66, 1.13, 1.2, 3.2, 4.6], "bonds_at_the_saddle": "N–H 2.07 Å, H–O 0.99 Å", "log10_prefactor": 13.1}, {"step": "NH3* → NH2* + H*", "rev-vdW-DF2": [-0.18, 1.21, 1.0, 3.0, 4.4], "r²SCAN+rVV10": [-0.24, 1.24, 0.7, 2.8, 4.2], "optB88-vdW": [-0.12, 1.27, 0.4, 2.5, 3.9], "RPBE": [-0.01, 1.36, -0.6, 1.7, 3.2], "bonds_at_the_saddle": "N–H 1.42 Å", "log10_prefactor": 13.7}], "cod*": [{"step": "cod* → cyclo[CCH2CH2CHCHCH2CH2CH]* + H*", "rev-vdW-DF2": [-0.43, 0.15, 12.5, 12.6, 12.7], "r²SCAN+rVV10": [-0.47, 0.15, 12.5, 12.6, 12.7], "optB88-vdW": [-0.38, 0.2, 12.0, 12.2, 12.4], "RPBE": [-0.34, 0.22, 11.8, 12.0, 12.2], "bonds_at_the_saddle": "C–H 1.54 Å", "log10_prefactor": 14.0}, {"step": "cod* + O* → cyclo[CCH2CH2CHCHCH2CH2CH]* + OH*", "rev-vdW-DF2": [0.3, 1.26, 1.0, 3.1, 4.7], "r²SCAN+rVV10": [0.33, 1.35, -0.1, 2.3, 4.0], "optB88-vdW": [0.32, 1.28, 0.7, 2.9, 4.5], "RPBE": [0.33, 1.28, 0.7, 2.9, 4.5], "bonds_at_the_saddle": "C–H 1.47 Å, H–O 1.27 Å", "log10_prefactor": 14.2}, {"step": "cod* → cod(g)", "rev-vdW-DF2": [2.36, 2.36, -7.3, -2.7, 0.5], "r²SCAN+rVV10": [2.85, 2.85, -12.5, -7.0, -3.1], "optB88-vdW": [2.04, 2.04, -3.9, 0.2, 3.0], "RPBE": [0.11, 0.11, 13.0, 13.1, 13.1], "log10_prefactor": 18.1}], "CO*": [{"step": "CO* → CO(g)", "rev-vdW-DF2": [2.03, 2.03, -5.3, -1.7, 0.8], "r²SCAN+rVV10": [2.22, 2.22, -7.3, -3.4, -0.6], "optB88-vdW": [1.99, 1.99, -4.8, -1.3, 1.1], "RPBE": [1.65, 1.65, -1.2, 1.7, 3.7], "log10_prefactor": 16.2}, {"step": "CO* → C* + O*", "rev-vdW-DF2": [-0.25, 2.03, -8.7, -5.1, -2.5], "r²SCAN+rVV10": [-0.44, 2.07, -9.1, -5.4, -2.8], "optB88-vdW": [-0.18, 2.13, -9.8, -5.9, -3.2], "RPBE": [0.21, 2.42, -12.9, -8.5, -5.4], "bonds_at_the_saddle": "C–O 1.77 Å", "log10_prefactor": 12.8}]}, "the_precursor_alone": {"about": "One dose and purge of the precursor on the clean face at 400 °C, in rev-vdW-DF2's simulation.", "gases_given_off_less_taken_up_per_nm2": {"H2(g)": 8.8, "CO(g)": 6.6, "Ru(cod)(CO)3(g)": -2.2}, "left_on_each_nm2": {"CCHCHC*": 4.3, "CCHC*": 0.15}, "one_of_its_routes": "Ru(cod)(CO)3(g) → Ru(s) + 2 CCHCHC* + 3 CO(g) + 4 H2(g)", "steps": [{"step": "Ru(cod)(CO)3(g) → Ru(cod)(CO)3*", "values": "as above"}, {"step": "Ru(cod)(CO)3* → Ru(cod)(CO)2* + CO*", "values": "as above"}, {"step": "Ru(cod)(CO)2* → Ru(cod)(CO)* + CO*", "values": "as above"}, {"step": "Ru(cod)(CO)* → Ru(cod)* + CO*", "values": "as above"}, {"step": "Ru(cod)* → Ru(cyclo[CCH2CH2CHCHCH2CH2CH])* + H*", "values": "as above"}, {"step": "Ru(cyclo[CCH2CH2CHCHCH2CH2CH])* → Ru* + cyclo[CCH2CH2CHCHCH2CH2CH]*", "values": "as above"}, {"step": "cyclo[CCH2CH2CHCHCH2CH2CH]* → cyclo[CCCH2CH2CHCHCH2CH2]* + H*", "values": "as above"}, {"step": "cyclo[CCCH2CH2CHCHCH2CH2]* → cyclo[CCCH2CH2CHCHCH2CH]* + H*", "values": "as above"}, {"step": "cyclo[CCCH2CH2CHCHCH2CH]* → cyclo[CCCH2CH2CCHCH2CH]* + H*", "values": "as above"}, {"step": "cyclo[CCCH2CH2CCHCH2CH]* → cyclo[CCCH2CH2CCCH2CH]* + H*", "values": "as above"}, {"step": "cyclo[CCCH2CH2CCCH2CH]* → CCH2CH2CCCH2CHC*", "values": "as above"}, {"step": "CCH2CH2CCCH2CHC* → CCH2CH2CCCHCHC* + H*", "values": "as above"}, {"step": "CCH2CH2CCCHCHC* → CCHCH2CCCHCHC* + H*", "values": "as above"}, {"step": "CCHCH2CCCHCHC* → CCH2CHC* + CCHCHC*", "values": "as above"}, {"step": "CCH2CHC* → CCHCHC* + H*", "values": "as above"}, {"step": "CO* → CO(g)", "times": "3", "values": "as above"}, {"step": "2 H* → H2*, with no saddle by assumption", "times": "4", "values": "as above"}, {"step": "H2* → H2(g)", "times": "4", "values": "as above"}, {"step": "Ru* → Ru(s)", "values": "as above"}]}, "by_thermodynamics": {"about": "Each reactant's most favourable overall reaction by itself or with the film, whatever its rate, among the calculated solids and this network's gases, by rev-vdW-DF2's free energy at 300 °C.", "Ru(cod)(CO)3": {"reaction": "Ru(cod)(CO)3(g) → Ru(s) + 13/2 C(s) + 3/2 CO2(g) + 3 CH4(g)", "electronic energy, and free energy at 200, 300 and 400 °C with each gas at 1 bar, in eV": {"rev-vdW-DF2": [-4.5, -6.75, -7.18, -7.59], "r²SCAN+rVV10": [-4.63, -6.88, -7.31, -7.72], "optB88-vdW": [-4.47, -6.72, -7.14, -7.55], "RPBE": [-4.09, -6.34, -6.77, -7.18]}, "agreement": "The functionals agree on the sign at 300 °C, where they differ by up to 0.54 eV, or 8% of its mean size."}, "O2": {"reaction": "Ru(s) + O2(g) → RuO2(s)", "electronic energy, and free energy at 200, 300 and 400 °C with each gas at 1 bar, in eV": {"rev-vdW-DF2": [-3.52, -2.56, -2.37, -2.18], "r²SCAN+rVV10": [-3.73, -2.77, -2.58, -2.4], "optB88-vdW": [-3.79, -2.83, -2.64, -2.45], "RPBE": [-2.5, -1.54, -1.35, -1.16]}, "agreement": "The functionals agree on the sign at 300 °C, where they differ by up to 1.29 eV, or 58% of its mean size."}, "NH3": {"reaction": "NH3(g) → 3/2 H2(g) + 1/2 N2(g)", "electronic energy, and free energy at 200, 300 and 400 °C with each gas at 1 bar, in eV": {"rev-vdW-DF2": [0.84, -0.01, -0.12, -0.24], "r²SCAN+rVV10": [0.99, 0.14, 0.03, -0.09], "optB88-vdW": [0.77, -0.08, -0.19, -0.31], "RPBE": [0.8, -0.05, -0.16, -0.28]}, "agreement": "The functionals disagree on the sign at 300 °C, where they differ by up to 0.22 eV, or 176% of its mean size."}}, "decomposition_in_the_gas": {"method": "Single points in Gaussian bases in our DFT code, on PBE0-D3(BJ) structures, for the single steps that a search with the learned potential OrbMol-v2 found likeliest. Saddles have transition-state theory's rates, and bonds that break without one a ceiling, from rejoining at every collision. The rates are for 10 Pa of the vapour in 100 Pa of N2, and are forward ones alone, so less is lost where the products rejoin. Surfaces, chains and routes of several steps aren't counted, and can be far faster. Against 5 measured rates of silanes' and aluminium alkyls' eliminations at high pressure, the rates were off by a mean factor of 18.1 in ωB97M-V, 19.8 in PBE0-D3(BJ) and 86.0 in r²SCAN-D4. As free-energy barriers, in ωB97M-V, 8 differences between them of over 0.2 eV (0.68 on average) were 29% off, and 100% had the right sign. So ωB97M-V missed our pass mark (tenfold, with differences under 50% off and 85% right in sign). No transition metal's rate was checked, nor the slowing at low pressure. These rates aren't in the simulation.", "Ru(cod)(CO)3": {"fastest_at_400_°C": "Ru(cod)(CO)3 → Ru(cod)(CO)2 + CO", "doubts": ["A cyclic diene can pass its hydrogens to the metal and on to another ligand, or lose them as H2, in several steps, which the total lacks."], "log10 of a ceiling on the calculated channels' forward rate per second at 200, 300 and 400 °C": {"ωB97M-V": [3.3, 5.7, 6.6], "PBE0-D3(BJ)": [1.6, 4.5, 6.2], "r²SCAN-D4": [1.6, 4.5, 6.2], "ωB97M(2)": [2.2, 5.0, 6.4], "CCSD(T)": [3.5, 5.8, 6.6]}}, "O2": {"fastest_at_400_°C": "O2 → 2 O", "log10 of a ceiling on the calculated channels' forward rate per second at 200, 300 and 400 °C": {"ωB97M-V": [-48.3, -38.7, -32.0], "PBE0-D3(BJ)": [-49.1, -39.4, -32.5], "r²SCAN-D4": [-51.4, -41.2, -34.1], "ωB97M(2)": [-47.9, -38.4, -31.7], "CCSD(T)": [-45.8, -36.6, -30.2]}}, "NH3": {"fastest_at_400_°C": "NH3 → NH2 + H", "log10 of a ceiling on the calculated channels' forward rate per second at 200, 300 and 400 °C": {"ωB97M-V": [-38.2, -29.6, -23.6], "PBE0-D3(BJ)": [-36.8, -28.6, -22.7], "r²SCAN-D4": [-36.3, -28.1, -22.3], "ωB97M(2)": [-38.4, -29.8, -23.8], "CCSD(T)": [-37.9, -29.4, -23.5]}}}}, "simulated_growth": {"about": "Simulated every 25 °C. Growth is the metal's atoms a nm² in the last cycle, and counts from 0.15. It's unlimited, as in chemical vapour deposition, if it's over 30 or if a dose of the precursor by itself still deposits over a quarter as much after 200 to 1,900 s of it, on the shared steps, which lack any traps or routes that this cycle's add. That deposit may then still be changing, by tenfold or more. What one reactant deposits otherwise is named at about that share, and etching is a net loss of the metal. Such rates assume an endless supply of gas. Self-limited growth needn't be saturated, since the cycle may clear the residues that stop a reactant by itself. A window is where growth is self-limited, the metal's share of the deposit is within 9 at.% of the film's, the precursor doesn't go on depositing with its residues, and no foreign solid is named. One is named only if it's favoured at the end of every dose (in unlimited growth, of the precursor's), among the elements and the incomplete set of compounds, nearly all binary, that were calculated. The face also has to hold over one atom a nm² of each of its foreign elements, even if only in whole ligands, so a solid may be favoured within a window too. Of several, the one that gains most for each of its atoms is named, though another may be more stable. Where the cycles swing, and no solid passes that test in all of them, one that passes it in over half of them is named. All four functionals put every checked deposition from a halide, a carbonyl or RuO4 too far uphill, by about half of its enthalpy's mean size, so a lack of growth, or etching, may be false even where they agree.", "doubt": "The precursor's carbon has no sink in the model's main runs, so any that stays shuts the face, and limits the growth by assumption. A lack of deposition by the precursor alone, or a window's upper end, is therefore no sign that it's stable. In the other limit, if its carbon can also become graphite with no barrier, which may be too easy, the precursor alone first goes on depositing at 325 °C in rev-vdW-DF2. Only bare C atoms and chains become graphite, so any other fragments can jam the face, and delay that by over 100 K. RuO2 leaves as fast as its vapour pressure in the model allows at 500 °C in RPBE. That rate is an upper bound, and the pressure can be several powers of ten off, so any etching, onset or end of growth there is unsure. At 325 to 375 °C in rev-vdW-DF2; 300 to 325 °C in r²SCAN+rVV10; 325 to 375 °C in optB88-vdW; 375 to 400 °C in RPBE the cycles don't settle, but swing, and their mean is given. Such swings need the model's uniform layer, and may not be real. Up to 400 °C the film is etched as RuO4 in only some functionals (350 to 400 °C in RPBE), so that may be their error. Whether rev-vdW-DF2 has a window rests on which adsorbates are assumed to crowd each other.", "rev-vdW-DF2": {"outcomes": {"50 to 275 °C": "no growth of Ru, with solid RuO2 favoured", "300 to 325 °C": "no growth of Ru, with solid C favoured", "350 °C": "self-limited growth, with solid C favoured", "375 to 650 °C": "self-limited growth"}, "°C": [100, 150, 200, 250, 300, 350, 400], "Ru in a cycle": [0, 0, 0, 0, 0, 0.4, 2.4], "Ru from the precursor alone, with no sink for its carbon": [0, 0, 0, 0, 0, 0, 0], "Ru from the precursor alone, if its residues can form solids, and its carbon graphite, with no barrier": [0, 0, 0, 0, 0, 2.2, 2.7], "where_the_layer_swings_from_cycle_to_cycle_so_that_the_last_ones'_mean_is_given": "325 to 375 °C", "C left in broken ligands by its first dose": [12, 17, 18, 18, 18, 18, 18], "at_325_°C_where_the_cycles_give_no_growth": {"left_on_each_nm2": {"O*": 15, "CCHCHC*": 4.1}}}, "r²SCAN+rVV10": {"outcomes": {"50 to 100 °C": "no growth of Ru, with solid RuO2 favoured", "125 °C": "no growth of Ru, with solid C favoured", "150 to 275 °C": "no growth of Ru, with solid RuO2 favoured", "300 °C": "no growth of Ru, with solid C favoured", "325 °C": "self-limited growth, with solid C favoured", "350 to 650 °C": "self-limited growth"}, "°C": [100, 150, 200, 250, 300, 350, 400], "Ru in a cycle": [0, 0, 0, 0, 0.037, 2.4, 2.4], "Ru from the precursor alone, with no sink for its carbon": [0.012, 0, 0, 0, 0, 0, 0], "Ru from the precursor alone, if its residues can form solids, and its carbon graphite, with no barrier": [0.012, 0, 0, 0, 0, 2.2, 2.3], "where_the_layer_swings_from_cycle_to_cycle_so_that_the_last_ones'_mean_is_given": "300 to 325 °C", "C left in broken ligands by its first dose": [11, 13, 18, 18, 18, 18, 18], "at_300_°C_where_the_cycles_give_no_growth": {"left_on_each_nm2": {"O*": 15, "CCHCHC*": 4.2, "C*": 0.066}}}, "optB88-vdW": {"outcomes": {"50 to 225 °C": "no growth of Ru, with solid RuO2 favoured", "250 to 325 °C": "no growth of Ru, with solid C favoured", "350 to 375 °C": "self-limited growth, with solid C favoured", "400 to 650 °C": "self-limited growth"}, "°C": [100, 150, 200, 250, 300, 350, 400], "Ru in a cycle": [0, 0, 0, 0, 0, 0.28, 2.3], "Ru from the precursor alone, with no sink for its carbon": [0, 0, 0, 0, 0, 0, 0], "Ru from the precursor alone, if its residues can form solids, and its carbon graphite, with no barrier": [0, 0, 0, 0, 0, 0, 2.2], "where_the_layer_swings_from_cycle_to_cycle_so_that_the_last_ones'_mean_is_given": "325 to 400 °C", "C left in broken ligands by its first dose": [15, 20, 20, 19, 18, 18, 18], "at_325_°C_where_the_cycles_give_no_growth": {"left_on_each_nm2": {"O*": 16, "CCHCHC*": 4.0, "CCHCH2CCCHCHC*": 0.21, "N*": 0.076}}}, "RPBE": {"outcomes": {"50 to 175 °C": "no growth of Ru, with solid RuO2 favoured", "200 to 300 °C": "no growth of Ru, with solid C favoured", "325 to 400 °C": "etching, with solid C favoured", "425 to 450 °C": "self-limited growth", "475 to 650 °C": "etching"}, "°C": [100, 150, 200, 250, 300, 350, 400], "Ru in a cycle": [0, 0, 0, 0, -0.0097, -1.1, -0.58], "Ru from the precursor alone, with no sink for its carbon": [0, 0.017, 0, 0, 0, 0, 0], "Ru from the precursor alone, if its residues can form solids, and its carbon graphite, with no barrier": [0, 0.017, 0, 0, 0, 0, 0], "where_the_layer_swings_from_cycle_to_cycle_so_that_the_last_ones'_mean_is_given": "375 to 400 °C", "C left in broken ligands by its first dose": [14, 19, 19, 19, 19, 19, 18], "at_300_°C_where_the_cycles_give_no_growth": {"left_on_each_nm2": {"O*": 14, "CCHCHC*": 4.0, "CCHCH2CCCHCHC*": 0.28}}}, "rev-vdW-DF2, if every adsorbate crowds every other": {"50 to 150 °C": "no growth of Ru, with solid RuO2 favoured", "175 °C": "no growth of Ru", "200 to 375 °C": "no growth of Ru, with solid C favoured", "400 to 450 °C": "self-limited growth, with solid C favoured", "475 to 650 °C": "self-limited growth"}}, "one_simulated_cycle": {"about": "Cycle 3 of rev-vdW-DF2's simulation at 400 °C, on each nm². Only the largest amounts are given.", "doses": [{"dose": "Ru(cod)(CO)3", "gases_given_off_less_taken_up": {"H2(g)": 9.0, "CO2(g)": 4.0, "CO(g)": 3.2, "Ru(cod)(CO)3(g)": -2.4, "H2O(g)": 0.13, "cod(g)": 0.077, "C2H2(g)": 0.015}, "left_after_its_purge": {"O*": 11, "CCHCHC*": 4.0, "CCHCHCC*": 0.19, "CCHCH2CCCHCHC*": 0.14, "CCHC*": 0.051}}, {"dose": "O2", "gases_given_off_less_taken_up": {"O2(g)": -20, "CO2(g)": 18, "H2(g)": 4.0, "H2O(g)": 0.54, "CO(g)": 0.042}, "left_after_its_purge": {"O*": 16}}, {"dose": "NH3", "gases_given_off_less_taken_up": {"O2(g)": 0.059}, "left_after_its_purge": {"O*": 16}}]}, "simulated_window_up_to_400_°C": {"rev-vdW-DF2": "375 to 400 °C", "r²SCAN+rVV10": "350 to 400 °C", "optB88-vdW": "400 °C", "RPBE": "none", "agreement": "The functionals disagree on whether there is one.", "rev-vdW-DF2, if every adsorbate crowds every other": "none", "what the precursor's own deposition leaves of each window if its carbon can also become graphite with no barrier": {"rev-vdW-DF2": "none", "r²SCAN+rVV10": "none", "optB88-vdW": "none"}, "caveat": "Within rev-vdW-DF2's window, a long dose of the precursor by itself favours solid C. It might go on decomposing on that solid, which the model can't show, so a real window may end far lower.", "solids_within_a_cycle": "At 400 °C rev-vdW-DF2 favours solid C after Ru(cod)(CO)3, by 1.14 eV an atom; and RuO2 after O2, by 0.59 eV an atom; and RuO2 after NH3, by 0.32 eV an atom. The model keeps such atoms on top, for another dose to remove, so a real film may be less pure, or that solid.", "self-limited growth, without the window's other conditions": {"rev-vdW-DF2": "350 to 400 °C", "r²SCAN+rVV10": "325 to 400 °C", "optB88-vdW": "350 to 400 °C", "RPBE": "none"}}}